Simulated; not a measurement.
{"formula": "Fe2CoRh6", "space_group": "Fmmm", "property": "orbital make-up of the electronic states", "method": {"name": "r²SCAN, with Löwdin's projections of the states", "program": "our DFT code", "known_error": "In our tests on 61 crystals, our DFT code and VASP agreed within 0.05 eV on a centre and 1 point on a share nine times in ten, but another choice of orbitals often changes a share by 10 to 60% of itself, and typically moves a centre by 0.1 eV, or by 0.3 for an early metal's d and 0.7 for a metal's p."}, "notes": ["Our DFT code projects the states on free atoms' orbitals, made orthogonal by Löwdin's method, and our own script averages over energy, so counts and shares are approximate.", "A shell's centre is the mean energy of the middle 80% of its filled states, over all its element's atoms, and its marks are the means around their 10% and 90% points. Its count includes its share of the bonds, so a formally empty shell has one too.", "Energies are from the Fermi level, and states are counted down to −12 eV. A shell may have gaps between its marks, so its centre is a mean and needn't be a level. Weight in a distant band can pull a mark far out, and the centre too.", "Densities of states are of both spins, and are converged to about 5%, except beside narrow peaks and in dips. Those at the Fermi level are averaged over about 0.1 eV, so beside a steep edge they take in its tail.", "The rest of the states lies in shells that aren't named, such as most elements' outer s, or in no orbital, as between the atoms. Most metals' empty p shells aren't projected on, so their neighbours' counts and shares take in part of that weight.", "The remaining notes are on the crystal's structure and ground state.", "r²SCAN puts the magnetic metals Cr, Fe and Co too low in energy beside many of their compounds, so one that has been made can seem unstable, most of all where that element is among its competing phases.", "r²SCAN can give a metal moments that are too large, or that the real one lacks, and can choose the wrong order."], "structure": {"cell": {"a": 3.805, "b": 11.024, "c": 11.367}, "sites": [["Fe", "8i", 0, 0, 0.3405], ["Co", "4a", 0, 0, 0], ["Rh", "8h", 0, 0.3358, 0], ["Rh", "16m", 0, 0.1608, 0.1672]], "relaxed_in": "r²SCAN", "starting_structure": "a calculated one from the Alexandria database"}, "values": {"filled_shells": {"Fe 3d": {"electrons_per_atom": 6.5, "centre_eV": -3.42, "lower_mark_eV": -5.3, "upper_mark_eV": -0.9}, "Co 3d": {"electrons_per_atom": 7.6, "centre_eV": -2.7, "lower_mark_eV": -4.9, "upper_mark_eV": -0.6}, "Rh 4d": {"electrons_per_atom": 8.3, "centre_eV": -2.86, "lower_mark_eV": -5.2, "upper_mark_eV": -0.6}}, "states_at_the_fermi_level_per_eV_per_atom": 1.16, "mean_states_per_eV_per_atom_in_ranges_from_the_fermi_level": {"−1.5 to 0 eV": 1.33, "−0.3 to 0 eV": 1.28, "0 to 0.3 eV": 0.99, "0 to 1.5 eV": 0.93}, "shares_at_the_fermi_level_percent": {"Rh 4d": 74, "Fe 3d": 10, "Co 3d": 8, "the rest": 7}, "states_at_the_fermi_level_per_eV_per_atom_of_its_element": {"Fe 3d": 0.54, "Co 3d": 0.88, "Rh 4d": 1.29}}, "ground_state": {"method": "r²SCAN", "program": "our DFT code", "energy_above_hull_meV_per_atom": 73, "magnetic_order": "antiferromagnetic"}, "notes_on_the_results": {"notes": ["Within 1.5 eV of the Fermi level the density of states, per eV and atom and averaged over about 0.1 eV, is highest (1.40) at −0.50 eV. Within 1.5 eV of the Fermi level it is lowest (0.72) at +0.50 eV."]}, "run_times": {"this_property": ["Our DFT code, r²SCAN single point with density of states (18 atoms, 400 k-points, 1,944-point k-mesh for the density of states, spin-polarised): 4.3 min on 16 vCPUs (AMD EPYC)."]}}